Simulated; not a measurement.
{"formula": "MgSeO3", "space_group": "Pnma", "property": "barrier to an ion's migration", "of": {"ion": "Mg", "charge": 2, "mechanism": "vacancy", "path": "the easiest"}, "method": {"name": "HSE06 in a supercell, on paths from nudged elastic bands in the learned potential PET-MAD", "program": "The DFT code, with UPET 0.3.1 and ASE 3.30 for the paths", "known_error": "In our tests on 21 barriers of charged defects in insulators, nearly all of them vacancies, HSE06 missed the measured one by 0.16 eV on average and was too low in 17, where r²SCAN missed by 0.13 eV."}, "notes": ["The barrier is the least energy, above the lowest form of one isolated vacancy, at which the hops that were found join into an endless path. The energy to make the vacancy, its binding to other defects, and zero-point motion are left out.", "The supercell has 80 atoms and repeats every 10.0 Å, with the crystal's lattice held. The vacancy is made by removing Mg²⁺, against a uniform background charge, so no polaron goes with it. The lattice is r²SCAN's, and HSE06's own could give another barrier. The potential has no notion of charge, so its own energies may be those of another charge.", "The potential's own figures and the size corrections come from structures that the learned potential PET-MAD relaxed and DFT didn't. The potential was trained on r²SCAN, and has no notion of charge.", "Each energy has its own size correction, for the strain between the defect and its periodic copies, which the potential finds in a cell of 320 atoms. By a sum over point charges, the charge's interaction with its copies makes the barrier too high by about 0.8 eV divided by the static permittivity, which wasn't calculated.", "HSE06 samples the supercell's whole zone with one special k-point.", "The search follows a limited number of forms and hops, and can miss a lower path.", "Fixed settings of the search for hops, unless a run says otherwise: BFGS relaxes the defect's forms to 0.015 eV/Å or for 150 steps, whichever comes first. Each hop is first relaxed halfway along, in up to 5 of the roomiest ways past the atoms in between. Only hops that may bear on a barrier, and a few more, get a band, by one of those ways. Another way gets one only if its middle lies below that band's top, so a lower way can be missed. A band starts with 5 to 9 images between its ends, and has springs of 1 eV/Å² and the improved tangent. FIRE moves it to 0.3 eV/Å or for 25 steps, and then, with its top image climbing and looser limits for the others, to 0.04 eV/Å or for 80 steps. A band that passes a resting place is split there. A top image that hasn't settled is then moved on its own, by BFGS. A hop is given up if its ends relax to other places, if over 0.12 eV/Å is left on its top image, or if an atom jumps over 2.2 Å between images. In a larger cell BFGS relaxes each form and saddle to 0.01 eV/Å or for 110 steps, with a saddle kept from moving along its unstable mode, or along its band if none is found. It counts as lost there if its fastest atom's distance to one of its 4 nearest neighbours changes by over 0.3 Å. Any band still running 120 minutes into the search is stopped, and so is any relaxation at 180 minutes.", "Fixed settings of the denser bands in PET-MAD: up to 12 hops that still have no saddle, and may decide the easiest path or the barrier that was asked for, get such bands from two starts, and keep the lower. Those have 7 to 35 images between their ends, whatever number the run has set, and springs of 5 eV/Å². FIRE moves them whole for up to 250 steps, and only then do their top images climb, by BFGS. They are given up 220 minutes into the search, and in this potential the search's other two limits on time are 180 minutes longer than usual.", "Fixed settings of DFT's correction of a hop: it takes up to 10 quasi-Newton steps, which start from the potential's force constants and move no atom over 0.2 Å. They end once the next is predicted to change the energy by under 0.02 eV, or 0.06 after the last that is allowed, and that change is added. A saddle whose first forces reach 0.15 eV/Å (rms) is also tested by a step off it, if any step is left. HSE06 takes its own such steps after the semilocal functional's, from that one's geometry and force constants wherever it has settled the cell.", "The remaining notes are on the crystal's structure and ground state.", "A real form can lie above another if it is made at high pressure or temperature. DFT can also misrank two forms, as r²SCAN puts rutile above anatase, and hcp Co above bcc.", "The gap in r²SCAN is typically 20 to 30% too narrow, by our tests."], "caution": "The crystal's structure or ground state is in some doubt; see the notes after the results.", "structure": {"cell": {"a": 5.933, "b": 7.663, "c": 5.004}, "sites": [["Mg", "4a", 0, 0, 0], ["Se", "4c", 0.0224, 0.25, 0.4819], ["O", "4c", 0.0691, 0.25, 0.8208], ["O", "8d", 0.1825, 0.0787, 0.3619]], "relaxed_in": "r²SCAN", "starting_structure": "a calculated one from the Materials Project"}, "values": {"barrier_eV": 1.84, "path_crosses_the_crystal": "in the ac plane", "hops_calculated_in_DFT": [{"between": "two Mg sites", "length_Å": 3.88, "direction": "along ⟨101⟩", "saddle_above_the_lowest_form_eV": 1.84}], "neighbours_of_the_moving_ion": {"at_the_limiting_saddle": "3 O at 1.79 to 1.95 Å, 1 more O at 2.50 Å and 3 Se at 2.59 to 3.00 Å", "nearest_other_atom_there": "O at 2.67 Å", "nearest_O_there_had_they_not_moved": "1.46 to 1.80 Å", "nearest_O_when_it_is_on_its_lattice_site": "6 at 2.09 to 2.19 Å"}, "size_correction_in_the_barrier_eV": -0.13, "by_the_learned_potential_alone": {"barrier_eV": 1.93, "energies_along_the_limiting_hop_without_size_correction_eV": [0.01, 0.56, 1.57, 2.07, 1.79, 1.48, 1.15, 0.43, 0.0], "limiting_hop_bows_by_Å": 0.5}}, "ground_state": {"method": "r²SCAN", "program": "dft", "energy_above_hull_meV_per_atom": 37, "magnetic_order": "none"}, "notes_on_the_results": {"notes": ["For comparison, r²SCAN by the DFT code puts the limiting saddle 1.97 eV above the same form of the vacancy, with the same correction for the cell's size, where HSE06 has 1.84.", "On the vacancy as r²SCAN had relaxed it, HSE06 found forces of 0.40 eV/Å (rms), and took 1 step, which moved atoms by up to 0.03 Å. On the saddle as r²SCAN had relaxed it, HSE06 found forces of 0.40 eV/Å (rms), and took 1 step, which moved atoms by up to 0.03 Å.", "Of 5 candidate hops, the potential has a finished band for 2. With no correction for the cell's size, it has the limiting hop's top at 2.07 eV. The lowest hop that this calculation left to the potential is one of 3.83 Å along b, with its top at 2.31 eV. Those with no finished band include one of 5.45 Å along ⟨111⟩, whose roughly relaxed middle lies at 4.37 eV.", "HSE06's barrier was sought only for the easiest path. In the semilocal functional, the easiest path takes 1.97 eV, and joining hops into one network in all three directions takes 2.29 eV, by a calculation that rests partly on structures which only the potential relaxed.", "In the supercell the potential has 2.07 eV for the saddle that limits its own easiest path, and on the same structures, with no atom moved, a second potential, PET-OMat, has 2.26 eV.", "The remaining notes are on the crystal's structure and ground state.", "The crystal lies 37 meV per atom above another structure of this formula, one built by analogy with a form of NiSeO₃, in space group C2/c."]}, "run_times": {"this_property": ["HSE06 single point, 6 runs: from 9 s (20 atoms, 18 k-points) to 62 s (79 atoms, 1 k-point, charged cell) on 16 vCPUs, summing to 3.7 min.", "r²SCAN single point, 6 runs: from 7 s (20 atoms, 18 k-points) to 22 s (79 atoms, 1 k-point, charged cell) on 4 vCPUs (AMD EPYC), summing to 1.8 min.", "The learned potential PET-MAD, relaxations and nudged elastic bands for a vacancy's hops, then single points of the smaller cell in PET-OMat (79 atoms, at least 2 paths, minima and saddles relaxed again with 319 atoms): 4.7 min on 16 vCPUs (Intel Xeon).", "The learned potential PET-MAD, finite-difference Hessian to precondition DFT's steps, 2 runs (79 atoms): 99 s each on 4 vCPUs (AMD EPYC).", "Together these used 2.6 vCPU-hours."]}}